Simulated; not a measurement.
{"formula": "BaBiF6", "space_group": "R-3m", "property": "Bader charges", "method": {"name": "r²SCAN, with Bader's analysis of the density", "program": "our DFT code", "known_error": "In our tests on over 100 crystals, our DFT code's and VASP's mean charges of an element differed by 0.01 e in the median, and by about 0.3 e at most, in perchlorates, where our DFT code's match a calculation with all the electrons."}, "notes": ["A Bader charge is not an oxidation state: in a salt it's usually smaller, and in an alloy it also counts how the atoms share the space.", "Our own script averages the atoms' charges, and gives any maximum of the density on a bond between two like atoms of a non-metal or metalloid to those atoms.", "The values leave out spin–orbit coupling.", "The remaining notes are on the crystal's structure and ground state.", "r²SCAN can choose the wrong magnetic order, or give one to a crystal that really has none."], "caution": "The crystal's structure or ground state is in some doubt; see the notes after the results.", "structure": {"cell": {"a": 7.662, "c": 7.733}, "sites": [["Ba", "3a", 0, 0, 0], ["Bi", "3b", 0, 0, 0.5], ["F", "18h", 0.1227, 0.8773, 0.6783]], "relaxed_in": "r²SCAN", "starting_structure": "a calculated one from the Alexandria database"}, "values": {"mean_charges_e": {"Ba": 1.78, "Bi": 2.54, "F": -0.72}, "mean_basin_volumes_Å3": {"Ba": 23.9, "Bi": 15.0, "F": 15.4}}, "ground_state": {"method": "r²SCAN", "program": "our DFT code", "energy_above_hull_meV_per_atom": 97, "magnetic_order": "antiferromagnetic"}, "notes_on_the_results": {"notes": ["The remaining notes are on the crystal's structure and ground state.", "In r²SCAN, a gap as narrow as this crystal's is often half the real one, or less.", "By the formula's charges, its Bi has a partly filled s shell, so in the real crystal those ions may split into two valences, and have no moments. In our tests the lowest forms of BaBiO₃, SrBiO₃ and BiO₂ had two Bi sites and no moments."]}, "run_times": {"this_property": ["Our DFT code, r²SCAN single point with Bader charges (16 atoms, 400 k-points, spin-polarised): 66 s on 16 vCPUs (AMD EPYC)."]}}